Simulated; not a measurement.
{"property": "capture of carriers at a defect's level", "host": "wurtzite GaN", "formula": "GaN", "space_group": "P6_3mc", "defect": "Ca on a site of Ga next to a vacancy of N", "symbol": "Ca_Ga–v_N", "level": "(+2/+1)", "series": ["Capture at the levels of Ca_Ga–v_N in wurtzite GaN", "Capture at the (+2/+1) level of Ca_Ga in wurtzite GaN, alone and with a neighbouring defect", "Capture at the (+2/+1) level of v_N in wurtzite GaN, alone and with a neighbouring defect"], "method": "Every value is calculated by DFT, and not measured, in our plane-wave PAW DFT code. Each is under its method's name: the screened hybrid HSE06; DD-r²SCAN, which is r²SCAN with a share of 1/ε∞ = 0.184 of unscreened exact exchange; the middle-range hybrid HISS; or plain r²SCAN, whose gap is too narrow. The cell has 156 sites, on r²SCAN's lattice, with one mean-value k-point and smooth cutoffs centred on 480 eV (HSE06 and HISS) and 510 eV (DD-r²SCAN and r²SCAN). Each charge's start came from a search of many sites, shapes and spins in r²SCAN and HSE06, on an earlier build. HSE06 relaxed those starts. To find two states that a downhill path joins, one charge's structure is then given the other charge and relaxed. Each method relaxed both states at those spins, and followed each along the line through the minima, with closed shells kept unpolarised. Lower electronic states were searched for at both minima's structures, and not at the other points. The points take a looser SCF tolerance than the default, which moved a test's energy by under 0.2 meV. Where the carrier leaves its orbital on the defect, the difference of the two curves is extended as a straight line. Levels have Kumagai and Oba's correction (Phys. Rev. B 89, 195205), and count from that method's own band edges. The ions beyond the cell are added, as a second vibration that a point charge displaces, to the relaxation energies, Huang–Rhys factors, light, barriers and cross-sections. Cross-sections follow Alkauskas, Yan and Van de Walle (Phys. Rev. B 90, 075202), on each method's anharmonic curves. All take HSE06's electron–phonon coupling with the bands within 26 meV of the edge, uncorrected for the cell's charge, and a point charge's Sommerfeld factor at HSE06's harmonic mean mass. That analysis is by our own code. There is no spin–orbit coupling, dispersion term, vibrational entropy or narrowing of the gap by vibrations.", "lab_check": {"result": "This kind missed most of the marks that were set before it was compared with measurements. Only its levels passed. The figures are HSE06's, mostly for Si, Ge and GaN, and no gate oxide or silicon nitride was checked.", "levels": "Passed in HSE06 and DD-r²SCAN, and missed in the other two. 55 of 57 were found, and missed by 0.13 eV on average (10% of the gap), and by up to 0.67. DD-r²SCAN's missed by 0.13, HISS's by 0.18 and r²SCAN's by 0.28. Differences within a host missed by 0.14 eV, which is 90% of their mean size, though those over 0.2 eV had the right sign in 93% of pairs. The only three in oxides (Ga₂O₃ and ZnO) were all about 0.4 eV too shallow (34 to 71% of their depth). HSE06's gaps of GaN and AlN are 8% too narrow, and the other hybrids' 5 to 16% too wide. Oxides' gaps may be further off.", "relaxation_energies": "Missed. 20 were too large by 0.17 eV on average (53% of the measured mean), as an offset and not a factor, and the other hybrids' were larger still. In GaN about 0.07 eV of that comes from how the measured ones are defined. Changes within a host were good to 28%, and those over 0.1 eV had the right sign in 96% of pairs. Ten phonon energies were 37% too low, largely as they leave out the ions beyond the cell.", "light": "Missed. All 16 energies were too low, by 0.45 eV on average (17%; DD-r²SCAN's missed by 12% and HISS's by 11%) and by up to 1.3 in ZnO, though changes over 0.2 eV within a host all had the right sign. Ten widths in GaN were within 11% on average, but their order was unreliable.", "cross_sections": "Missed badly. 30 of 44 got a value. The 16 that release under three times their relaxation energy were off by a median factor of 10, and by up to 10⁵. The other 14 were off by a median factor of about 6,000, and by up to 10¹⁰ or more, nearly all too low, as were all 7 at attractive centres.", "barriers": "Missed. The cross-sections' own had a value for only 11, which missed by 0.02 eV on average, or as much as their size. Of the 16 classical barriers on the curves, 8 were under 0.1 eV, and the rest were 0.12 to 2.3 eV. So a high barrier or a small cross-section here doesn't show that the real capture is slow."}, "known_error": "A random sample, of 69 levels of 25 defects, was repeated in HSE06 in a cell about twice as large, at one k-point. In gaps over 2 eV the levels moved by 0.3% of the gap on average, the relaxation energies by 1.5% of their mean and the barriers by 5% of theirs. In narrower gaps those were 1.3%, 7% and 27%, the last mostly in a few cases. Cross-sections typically moved under twofold, but at worst by over 10⁵ (in Ge). By the later, fuller set of those repeats, about one in nine distances between the minima, and one in seven Huang–Rhys factors, moved by 10% or more. Searching 26 crossings in all coordinates changed their barriers by about 20% of their mean, and lowered 5 by over 0.1 eV. In a small cell, VASP's HSE06 repeated 172 sums of the two relaxation energies to 0.3% of their mean in the wider gaps, and to 0.5% in the narrower. In one more it ended in another electronic state, and was 55% higher. A barrier that rests on an extended curve is rough. Searching 61 defects again, with three times the random moves, found a lower state at 7 of their 183 stable charges (4%).", "definitions": "Q is the mass-weighted distance along the straight line from the higher charge's minimum (x = 0) to the lower's (x = 1). A charge's relaxation energy is its energy at the other's structure above its own minimum. Its phonon energy is from the cell's curvature along Q about that minimum, and its Huang–Rhys factor counts the phonons in its relaxation. A barrier on the curves is the least classical energy at which the two states meet, with the carrier at its band's edge. Tunnelling or a crossing off the line can make a real activation energy far lower, and a repulsive centre's field adds to it. Marcus's is (released − λ)²/4λ, for the mean relaxation energy λ, where the two are within twofold. A capture is inverted if it releases more than the final charge's relaxation energy. Light's energies are vertical ones, between the level and that band's edge. They're given where they lie in the gap and both charges keep the carrier on the defect, and don't show that it glows. A width is at half height, for a Gaussian. It takes one vibration along the line for all those in the cell, and so is narrower than they would give wherever soft and stiff ones both take part. A cross-section is for direct capture by many phonons alone, into one final structure, and is the coefficient over √(3kT/m), with the density-of-states mass. It leaves out capture through excited or hydrogen-like states, other vibrations, Auger capture and light, so a real one can be far larger. The carrier is taken to be in its band, though many oxides trap holes by themselves. A host's atom between the sites, with an empty site beside it, has sometimes just swung aside by about 1 Å, with its bonds whole. A small v is a vacancy.", "band_gap_eV": {"HSE06": 3.21, "DD-r²SCAN": 3.69, "HISS": 4.06, "r²SCAN": 2.36}, "level_above_valence_band_eV": {"HSE06": 0.9, "DD-r²SCAN": 1.09, "HISS": 1.29, "r²SCAN": 0.32}, "distance_between_the_minima_u½Å": {"HSE06": 3.93, "DD-r²SCAN": 3.89, "HISS": 3.8, "r²SCAN": 3.88}, "longest_move_of_an_atom_Å": {"HSE06": 0.26, "DD-r²SCAN": 0.26, "HISS": 0.25, "r²SCAN": 0.26}, "part_of_each_relaxation_energy_from_ions_beyond_the_cell_eV": 0.14, "states": [{"charge": 2, "net_spin_μB": 0, "structure_in_HSE06": "One Ca lies 0.35 Å from a 4-fold site of Ga, with 3 N at 2.21 to 2.25 Å. A 4-fold site of N is empty, 1.61 Å from the Ca.", "relaxation_energy_eV": {"HSE06": 0.82, "DD-r²SCAN": 0.84, "HISS": 0.91, "r²SCAN": 0.7}, "phonon_energy_meV": {"HSE06": 19, "DD-r²SCAN": 20, "HISS": 21, "r²SCAN": 18}, "Huang_Rhys_factor": {"HSE06": 37.0, "DD-r²SCAN": 37.0, "HISS": 38.0, "r²SCAN": 32.0}}, {"charge": 1, "net_spin_μB": 1, "structure_in_HSE06": "One Ca lies on a 4-fold site of Ga, with 3 N at 2.21 to 2.25 Å. A 4-fold site of N is empty, 1.69 Å from the Ca.", "relaxation_energy_eV": {"HSE06": 0.91, "DD-r²SCAN": 0.93, "HISS": 0.97, "r²SCAN": 0.85}, "phonon_energy_meV": {"HSE06": 21, "DD-r²SCAN": 22, "HISS": 23, "r²SCAN": 20}, "Huang_Rhys_factor": {"HSE06": 38.0, "DD-r²SCAN": 38.0, "HISS": 38.0, "r²SCAN": 36.0}}], "electron_capture": {"reaction": "Ca_Ga–v_N(+2) + e⁻ → Ca_Ga–v_N(+1)", "centre": "attractive", "energy_released_eV": {"HSE06": 2.32, "DD-r²SCAN": 2.6, "HISS": 2.77, "r²SCAN": 2.04}, "barrier_rests_on_an_extended_curve_in": "DD-r²SCAN, HISS and r²SCAN", "Marcus's_barrier_eV": {"HSE06": 0.61, "DD-r²SCAN": 0.84, "HISS": 0.9, "r²SCAN": 0.52}, "emitted_light_eV": {"HSE06": 1.4, "DD-r²SCAN": 1.68, "HISS": 1.8, "r²SCAN": 1.19}, "its_width_at_0_K_eV": {"HSE06": 0.4, "DD-r²SCAN": 0.4, "HISS": 0.41, "r²SCAN": 0.39}, "absorbed_light_that_frees_the_carrier_eV": {"HSE06": 3.14, "DD-r²SCAN": 3.44, "HISS": 3.68}, "doubts_on_the_cross_section": "An attractive centre often captures much faster through its hydrogen-like states.", "direct_multiphonon_cross_section_at_300_K_cm²": {"HSE06": 9.1e-19, "DD-r²SCAN": 5.7e-21, "HISS": 5.7e-22, "r²SCAN": 2.8e-17}, "its_range_among_the_hybrids_in_decades": 3.2, "in_HSE06": {"coupling_eV_per_u½Å": 0.059, "coupling_taken_at": "Ca_Ga–v_N(+1)", "Sommerfeld_factor_at_300_K": 15.0, "coefficient_at_300_K_cm³_per_s": 2.4e-11, "cross_section_cm²": {"150 K": 4.5e-20, "450 K": 1e-17}, "its_activation_energy_near_300_K_eV": 0.15}}, "hole_capture": {"reaction": "Ca_Ga–v_N(+1) + h⁺ → Ca_Ga–v_N(+2)", "centre": "repulsive", "energy_released_eV": {"HSE06": 0.9, "DD-r²SCAN": 1.09, "HISS": 1.29, "r²SCAN": 0.32}, "barrier_on_the_curves_eV": {"HSE06": 0.0, "DD-r²SCAN": 0.02, "HISS": 0.05, "r²SCAN": 0.06}, "Marcus's_barrier_eV": {"HSE06": 0.0, "DD-r²SCAN": 0.01, "HISS": 0.03, "r²SCAN": 0.07}, "emitted_light_eV": {"HSE06": 0.08, "DD-r²SCAN": 0.25, "HISS": 0.38}, "absorbed_light_that_frees_the_carrier_eV": {"HSE06": 1.81, "DD-r²SCAN": 2.01, "HISS": 2.26, "r²SCAN": 1.17}, "direct_multiphonon_cross_section_at_300_K_cm²": {"HSE06": 4.2e-17, "DD-r²SCAN": 2.4e-17, "HISS": 1.1e-17, "r²SCAN": 3.2e-18}, "its_range_among_the_hybrids_in_decades": 0.6, "in_HSE06": {"coupling_eV_per_u½Å": 0.012, "coupling_taken_at": "Ca_Ga–v_N(+2)", "Sommerfeld_factor_at_300_K": 0.0056, "coefficient_at_300_K_cm³_per_s": 4.2e-10, "cross_section_cm²": {"150 K": 9.9e-18, "450 K": 7.3e-17}, "its_activation_energy_near_300_K_eV": 0.04}}, "agreement_between_methods": {"the_level_lies": {"in the gap's lower half": "HSE06, DD-r²SCAN, HISS and r²SCAN"}, "the_lower_barrier_on_the_curves_is": {"the hole's": "HSE06, DD-r²SCAN, HISS and r²SCAN"}, "the_electron's_capture_is": {"inverted": "HSE06, DD-r²SCAN, HISS and r²SCAN"}, "the_hole's_capture_is": {"inverted": "HSE06, DD-r²SCAN and HISS", "not inverted": "r²SCAN"}, "range_of_λ_among_the_hybrids_as_percent_of_its_mean": 8}, "atoms_in_HSE06": {"orbital_that_takes_the_carrier": "By Löwdin's projections at x = 0.5 and one k-point, which can make like atoms differ, it has 18% on Ga1 (mostly p), 18% on Ga2 (mostly p), 11% on Ga3 (mostly p) and 9% on Ca1 (mostly s), and 6% on the half of the atoms that is furthest from the defect.", "bonds_and_near_distances_that_change_most_Å_from_+2_to_+1": ["Ga2–Ga1 3.957 → 3.519", "Ga3–Ga1 4.044 → 3.616", "Ga2–Ga3 4.049 → 3.622", "Ga1–N5 1.862 → 1.903", "Ga2–N4 1.862 → 1.903", "Ga5–N9 2.025 → 1.987", "Ga1–N6 1.868 → 1.905", "Ga2–N7 1.868 → 1.904", "Ga4–N8 2.008 → 1.974"], "shortest_distances_between_a_vacancy's_neighbours_Å": ["Ga–Ca 3.37 → 3.21 (3.18 in the perfect crystal)", "Ga–Ca 3.37 → 3.21 (3.18 in the perfect crystal)", "Ga–Ca 3.38 → 3.23 (3.18 in the perfect crystal)", "Ga–Ga 3.96 → 3.52 (3.18 in the perfect crystal)", "Ga–Ga 4.04 → 3.62 (3.18 in the perfect crystal)", "Ga–Ga 4.05 → 3.62 (3.18 in the perfect crystal)"], "columns": "atom | place at x = 0, in Å from the defect's middle | move to x = 1, in Å | moments at x = 0 and 1, in μB | Bader charges likewise", "nearest_atoms": ["Ca1 | -0.67 0.39 0.23 | -0.06 0.03 0.04 | 0.00 0.14 | 1.47 1.43", "N1 | -2.64 -0.47 -0.28 | -0.03 -0.01 -0.01 | 0.00 0.00 | -1.73 -1.73", "N2 | -0.91 2.52 -0.28 | -0.01 0.03 -0.01 | 0.00 0.01 | -1.73 -1.73", "N3 | -0.90 0.52 2.46 | -0.01 0.01 0.04 | 0.00 0.00 | -1.73 -1.73", "Ga1 | 0.68 -2.68 0.56 | 0.03 0.24 -0.09 | 0.00 0.17 | 1.54 1.34", "Ga2 | 2.66 0.75 0.57 | -0.19 -0.14 -0.09 | 0.00 0.17 | 1.54 1.34", "Ga3 | 0.68 -0.39 -2.77 | 0.03 -0.01 0.26 | 0.00 0.11 | 1.58 1.46", "N4 | 2.25 2.38 -0.23 | 0.00 -0.02 0.00 | 0.00 0.03 | -1.66 -1.67", "N5 | -0.94 -3.13 -0.24 | 0.02 0.01 0.01 | 0.00 0.03 | -1.66 -1.67", "N6 | 0.67 -2.23 2.38 | 0.00 0.01 -0.01 | 0.00 0.03 | -1.67 -1.67", "N7 | 2.27 0.53 2.38 | -0.01 -0.01 -0.01 | 0.00 0.03 | -1.66 -1.67", "N8 | 3.88 -0.40 -0.24 | 0.01 -0.01 0.00 | 0.00 0.04 | -1.66 -1.67", "Ga4 | 5.53 0.54 0.42 | -0.03 0.00 0.00 | 0.00 0.01 | 1.68 1.68", "N9 | 0.67 -0.38 -5.32 | 0.00 -0.01 -0.05 | 0.00 0.00 | -1.71 -1.70", "Ga5 | 0.67 -0.39 -7.35 | 0.00 0.00 -0.01 | 0.00 0.00 | 1.69 1.69"]}, "curves_in_HSE06": {"columns": "x | Q in u½Å | the cell's energy in eV above its own minimum, of Ca_Ga–v_N(+2) | of Ca_Ga–v_N(+1). Brackets mark a point that the curve leaves out, as one charge's electrons are changing their state there or before it, and a dash one that wasn't obtained.", "points": ["-1.93 | -7.58 | 2.638 | –", "-1.44 | -5.65 | 1.415 | (3.735)", "-0.95 | -3.72 | 0.602 | 2.637", "-0.45 | -1.78 | 0.138 | 1.558", "0.00 | 0.00 | 0.000 | 0.771", "0.25 | 0.98 | 0.042 | 0.444", "0.50 | 1.97 | 0.170 | 0.201", "0.75 | 2.95 | 0.383 | 0.051", "1.00 | 3.93 | 0.677 | 0.000", "1.41 | 5.56 | 1.319 | 0.147", "1.83 | 7.21 | (2.047) | 0.598", "2.28 | 8.98 | (2.680) | 1.274", "3.37 | 13.23 | – | 3.968"]}, "host_crystal": {"primitive_cell_Å": ["3.1839 0.0000 0.0000", "-1.5920 2.7574 0.0000", "0.0000 0.0000 5.1846"], "supercell_matrix": [[3, -1, 1], [-2, -3, 2], [1, -2, -2]], "nearest_image_Å": 12.6, "means_over_directions_in_r²SCAN": {"optical_permittivity": 5.43, "static_permittivity": 9.95, "mean_longitudinal_optical_phonon_meV": 91}, "masses_of_one_band_and_valley_in_HSE06": {"electron": {"density_of_states": 0.2, "harmonic_mean": 0.2}, "hole": {"density_of_states": 1.4, "harmonic_mean": 0.51}}}, "run_times": ["HSE06 relaxation and search for lower electronic states in our DFT code, 3 runs (155 atoms): 21 to 22 s each on one H200.", "HSE06 in our DFT code: both charges' relaxations, the points of both curves, and the searches for lower electronic states (155 atoms): 157 s on one H200.", "HSE06 relaxation of the perfect supercell, and band edges in the primitive cell, in our DFT code (156 atoms): 19 s on one H200.", "HSE06 electron–phonon couplings with the band edges in our DFT code (155 atoms): 109 s on one H200.", "DD-r²SCAN in our DFT code: both charges' relaxations, the points of both curves, and the searches for lower electronic states (155 atoms): 197 s on one H100.", "DD-r²SCAN relaxation of the perfect supercell, and band edges in the primitive cell, in our DFT code (156 atoms): 17 s on one H200.", "HISS in our DFT code: both charges' relaxations, the points of both curves, and the searches for lower electronic states (155 atoms): 289 s on one H200.", "HISS relaxation of the perfect supercell, and band edges in the primitive cell, in our DFT code (156 atoms): 28 s on one H200.", "r²SCAN in our DFT code: both charges' relaxations, the points of both curves, and the searches for lower electronic states (155 atoms): 374 s on 32 vCPUs (AMD EPYC).", "r²SCAN relaxation of the perfect supercell, and band edges in the primitive cell, in our DFT code (156 atoms): 12 s on one H200."]}